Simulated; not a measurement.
{"formula": "Na4SrF6", "space_group": "R-3c", "property": "relaxed structure and formation energy", "method": {"name": "r²SCAN", "program": "dft", "known_error": "On oxides and halides in our tests, it missed measured formation enthalpies by 0.07 eV per atom and volumes by 1% on average. Its competing phases and elements may have used any of our builds. Put on one zero, their energies agreed within 0.13 meV per atom in nine of ten, but about one magnetic run in fifty ended in another state."}, "notes": ["The hull is built from a list of measured and predicted phases of these elements, in the same method. Most of those were relaxed by a learned potential and then loosely by DFT, which in a few left the potential's cell as it was.", "A label such as Na1 counts that element's sites, in the structure's order.", "The formation energy is relative to bcc Na, fcc Sr (ferromagnetic in r²SCAN, unlike the real metal; the moments lower that metal by about 8 meV per Sr atom) and F₂ molecules.", "Our list of phases has no other structure of this formula, so none was compared.", "The gap of a halide in r²SCAN is typically 25 to 35% too narrow, by our tests."], "caution": "Some of these results are doubtful; see the notes after them.", "structure": {"cell": {"a": 10.473, "c": 12.281}, "sites": [["Na", "6a", 0, 0, 0.25], ["Na", "18e", 0.276, 0, 0.25], ["Sr", "6b", 0, 0, 0], ["F", "36f", 0.1125, 0.1926, 0.3699]], "relaxed_in": "r²SCAN", "before_relaxation": {"source": "a guess, made by putting other elements into a known structure and scaling its cell", "space_group": "R-3c", "cell": {"a": 9.91, "c": 11.885}, "sites": [["Na", "6a", 0, 0, 0.25], ["Na", "18e", 0.3491, 0, 0.25], ["Sr", "6b", 0, 0, 0], ["F", "36f", 0.0353, 0.1885, 0.3961]]}}, "values": {"formation_energy_eV_per_atom": -3.078, "energy_above_hull_meV_per_atom": 225, "cohesive_energy_eV_per_atom": 4.11, "band_gap_eV": 5.53, "gap_is_direct": true, "least_direct_gap_eV": 5.53, "density_g_per_cm3": 2.51, "volume_Å3_per_atom": 17.67, "magnetic_order": "none", "dimensions_of_bonding": 3, "is_polar": false, "nearest_neighbours_Å": {"Na–F": 2.28, "Sr–F": 2.37}, "neighbours": {"Na1": "6 F at 2.29 Å [NaF₆ octahedron, angles 83 to 103°]", "Na2": "4 F (2 at 2.28 and 2 at 2.31 Å) [NaF₄, with angles of 73, 102, 132 and 143°]", "Sr": "6 F at 2.37 Å [SrF₆ octahedron, angles 80 to 100°]", "F": "3 Na (1 at 2.28, 1 at 2.29 and 1 at 2.31 Å) and 1 Sr at 2.37 Å"}, "shortest_distances_of_other_pairs_Å": {"Na–Na": 2.89, "Na–Sr": 3.07}, "lowest_mixture_of_other_formulas": [{"formula": "NaF", "space_group": "Fm-3m", "share_of_atoms": 0.727, "formation_energy_eV_per_atom": -2.951, "structure_is_from": "the Materials Project"}, {"formula": "SrF2", "space_group": "Fm-3m", "share_of_atoms": 0.273, "formation_energy_eV_per_atom": -4.24, "structure_is_from": "the Materials Project"}], "energy_above_that_mixture_meV_per_atom": 225}, "notes_on_the_results": {"notes": ["DFT reaches this structure both by itself and after a learned potential has taken the relaxation's first steps. No distortion of lower symmetry was looked for, except any that an order of spins or orbitals brings, so the crystal may be unstable against one.", "The crystal's relaxation moved far from the starting structure.", "Through its 6 F, Na1 shares faces with 2 Sr, edges with 3 Na, and corners with 6 Na (Na–F–Na 144°). Through its 4 F, Na2 shares edges with 3 Na, and corners with 2 Na (Na–F–Na 144°) and 4 Sr. Through its 6 F, Sr shares faces with 2 Na, and corners with 12 Na.", "No moments survive from a start with parallel spins.", "The band gap is direct, at Γ."]}, "run_times": {"relaxation_and_ground_state": ["The learned potential PET-MAD, first guess at the structure, which DFT may not use (22 atoms): 13 s on 4 vCPUs (AMD EPYC).", "r²SCAN single point, 3 runs (22 atoms): from 14 s (108 k-points) to 17 s (32 k-points, spin-polarised) on 4 vCPUs (Intel Xeon), summing to 48 s.", "r²SCAN relaxation (22 atoms, 32 k-points, 9 steps): 10 s on 16 vCPUs (Intel Xeon).", "r²SCAN relaxation (22 atoms, 3×3×3 k-mesh, 11 steps): 23 s on 4 vCPUs (Intel Xeon).", "r²SCAN single point with band energies (22 atoms, 32 k-points, bands at 23 k-points): 5 s on 16 vCPUs (Intel Xeon).", "r²SCAN single point with band energies (22 atoms, 32 k-points, bands at 3 k-points): 7 s on 4 vCPUs (Intel Xeon).", "Together these used 10 vCPU-minutes."]}}